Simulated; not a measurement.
{"formula": "CaV3O(PO4)3", "space_group": "P2_1", "property": "effective masses", "method": {"name": "r²SCAN+U without spin–orbit coupling or phonons, as the bare bands' conductivity masses, averaged over each edge's carriers at 300 K", "program": "The DFT code and BoltzTraP2 26.3.1"}, "notes": ["A carrier's mass is the harmonic mean over directions.", "The distance to the next band is the least at one k-point, among the states within 0.1 eV of the edge.", "A density-of-states mass is that of one band with both spins which would hold as many carriers.", "The moments are held in their order, which a real crystal may have lost at 300 K. Another order, even of nearly the same energy, can halve or double a heavy mass.", "Values are capped at 50 mₑ. A heavier mass is only rough, and the interpolation's noise can make it far too light.", "These masses can depend strongly on the U, and with the same U two codes differed by a quarter in one of our tests. Real carriers in such a crystal may hop as small polarons, which are left out.", "Coordinates of k are in the reciprocal axes of the conventional cell.", "The remaining notes are on the crystal's structure and ground state.", "In our tests on oxides, the gap in r²SCAN with a U missed measured ones by 0.5 eV on average, and was about as often too wide as too narrow.", "r²SCAN+U can choose the wrong magnetic order, or give one to a crystal that really has none.", "With a U, an order of the d orbitals can distort a crystal far more than it really does."], "caution": "Some of these results are doubtful; see the notes after them.", "structure": {"cell": {"a": 7.452, "b": 6.424, "c": 10.202, "beta": 99.99}, "sites": [["Ca", "2a", 0.1623, 0, 0.1985], ["V", "2a", 0.1486, 0.0022, 0.7984], ["V", "2a", 0.2777, 0.4955, 0.4377], ["V", "2a", 0.4993, 0.2526, 0.0001], ["P", "2a", 0.1815, 0.5033, 0.1113], ["P", "2a", 0.2377, 0.5054, 0.7639], ["P", "2a", 0.2855, 0.999, 0.5109], ["O", "2a", 0.0122, 0.0032, 0.9677], ["O", "2a", 0.1198, 0.6886, 0.7927], ["O", "2a", 0.1221, 0.3165, 0.7856], ["O", "2a", 0.1394, 0.5053, 0.255], ["O", "2a", 0.1514, 0.9951, 0.6081], ["O", "2a", 0.249, 0.1887, 0.4163], ["O", "2a", 0.2572, 0.8143, 0.414], ["O", "2a", 0.2878, 0.5173, 0.6256], ["O", "2a", 0.289, 0.304, 0.0945], ["O", "2a", 0.2897, 0.7014, 0.0933], ["O", "2a", 0.3763, 0.0027, 0.9085], ["O", "2a", 0.4189, 0.5024, 0.867], ["O", "2a", 0.4795, 0.0093, 0.5921]], "relaxed_in": "r²SCAN+U (U = 1 eV on V)", "starting_structure": "a calculated one from the Materials Project"}, "values": {"electron_mass_mₑ": 47, "electron_masses_by_direction_mₑ": {"along b": 28, "along a": 35, "normal to the ab plane": "over 50"}, "electron_density_of_states_mass_mₑ": 10, "effective_density_of_conduction_states_at_300_K_per_cm3": 8e+20, "conduction_bottom_at": "zone-boundary point k = (0.5, 0, −0.5)", "distance_to_the_next_conduction_band_of_its_spin_eV": 0.0, "distance_to_the_conduction_bottom_of_the_other_spin_eV": 1.27, "hole_mass_mₑ": 6.3, "hole_masses_by_direction_mₑ": {"along b": 2.1, "at 2° from [101]": "over 50", "at 16° from [10−1]": "over 50"}, "hole_density_of_states_mass_mₑ": 5.9, "effective_density_of_valence_states_at_300_K_per_cm3": 3.6e+20, "valence_top_at": "zone-boundary point k = (0.5, 0, 0)", "distance_to_the_next_valence_band_of_its_spin_eV": 0.13, "distance_to_the_valence_top_of_the_other_spin_eV": 2.09}, "ground_state": {"method": "r²SCAN+U", "program": "dft", "energy_above_hull_meV_per_atom": 16, "magnetic_order": "ferromagnetic", "kind_of_order_is_decided_in_this_method": false}, "notes_on_the_results": {"notes": ["The conduction band comes within 0.02 eV of its bottom at the zone-boundary point k = (0.5, 0, 0) too.", "Electrons, whose edge lies at the zone-boundary point k = (0.5, 0, −0.5): 28.4 mₑ along b, 34.8 along a and over 2000 normal to the ab plane, with a harmonic mean of 46.6. Their band comes within 0.02 eV of that edge at the zone-boundary point k = (0.5, 0, 0), where the gap counts as direct. Their density-of-states mass, that of one band with both spins which would hold as many carriers as all their valleys do, is 10.0 mₑ. At the edge's own wavevector, the next band of its spin lies 0.10 eV higher. Among the states within 0.1 eV of the edge, that vertical distance falls to zero. The other spin's edge lies about 1.27 eV higher.", "Holes, whose edge lies at the zone-boundary point k = (0.5, 0, 0): 2.12 mₑ along b, 130 at 2° from [101] and 1400 at 16° from [10−1], with a harmonic mean of 6.26. Their density-of-states mass, that of one band with both spins which would hold as many carriers as all their valleys do, is 5.85 mₑ. At the edge's own wavevector, the next band of its spin lies 0.19 eV lower. Among the states within 0.1 eV of the edge, that vertical distance falls to about 0.13 eV. The other spin's edge lies about 2.09 eV lower.", "The gap of these bands, 0.86 eV, is well under HSE06's, 2.37, but HSE06 can overstate the gaps of such compounds, so either may be the nearer.", "The remaining notes are on the crystal's structure and ground state.", "The crystal's relaxation began in space group P2_1/m with 40 atoms in the primitive cell, and didn't keep that symmetry.", "The magnetic order is undecided, since the lowest states are too close to rank with confidence."], "on_the_method": {"known_error": "We have no test on magnets or on bands as narrow as its electrons' and holes', whose masses depend strongly on the functional and the U, and whose real carriers often hop as small polarons."}}, "run_times": {"this_property": ["r²SCAN+U single point with band energies, 4 runs (40 atoms, 80 k-points, spin-polarised): from 1.7 min (bands at 39 k-points) to 7.1 min (bands at 320 k-points) on 16 vCPUs (AMD EPYC), summing to 18 min.", "BoltzTraP2, band interpolation and Boltzmann transport (40 atoms, 7 bands, 243 irreducible k-points): 3 s on 4 vCPUs (AMD EPYC).", "Together these used 4.8 vCPU-hours."]}}